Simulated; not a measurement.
{"formula": "AuZrF6", "space_group": "P-1", "property": "magnetic ground state among collinear orders", "method": {"name": "r²SCAN+rVV10", "program": "dft", "known_error": "On insulators without a U in our tests, it told rightly whether a magnet has a net moment or is an antiferromagnet in 124 of 135, missed measured ordered moments by 0.4 μB on average, and gave an order to 9 of 22 that really have none. Its competing phases and elements may have used any of our builds. Put on one zero, their energies agreed within 0.13 meV per atom in nine of ten, but about one magnetic run in fifty ended in another state."}, "notes": ["The moments are spins alone, and a site's is that within a sphere whose radius is about 0.4 of its atom's shortest bond.", "A label such as F1 counts that element's sites, in the structure's order.", "The values with spin–orbit coupling rest on a further run, with no atom moved and the spins started along c. All the others leave it out.", "Without a U, the gap in r²SCAN+rVV10 of a compound with moments on an open d shell can be several times too narrow.", "With spin–orbit coupling a gap in r²SCAN+rVV10 is usually too narrow, so it needn't be nearer the real one than the gap without."], "caution": "Some of these results are doubtful; see the notes after them.", "values": {"magnetic_order": "antiferromagnetic", "kind_of_order_is_decided_in_this_method": true, "net_moment_μB_per_formula_unit": 0.0, "site_moments_μB": {"Au": [0.62, -0.62], "F1": [0.07, -0.07], "F2": [0.07, -0.07]}, "with_spin_orbit": {"sizes_of_spin_moments_μB": {"Au": 0.58}}, "without_it_on_the_same_k_points": {"sizes_of_spin_moments_μB": {"Au": 0.62}}, "list_of_orders": [{"order": "the ground state's order (spins opposed in all of the Au–Au pairs at 4.90 Å, none at 5.11 Å and none at 5.76 Å)", "energy_meV_per_magnetic_atom": -5.3}, {"order": "spins opposed in none of the Au–Au pairs at 4.90 Å, all at 5.11 Å and none at 5.76 Å", "energy_meV_per_magnetic_atom": -5.2}, {"order": "spins opposed in all of the Au–Au pairs at 4.90 Å, all at 5.11 Å and all at 5.76 Å", "energy_meV_per_magnetic_atom": -4.8}, {"order": "spins opposed in none of the Au–Au pairs at 4.90 Å, none at 5.11 Å and all at 5.76 Å", "energy_meV_per_magnetic_atom": -4.7}, {"order": "parallel spins", "energy_meV_per_magnetic_atom": 0}]}, "structure": {"cell": {"a": 4.904, "b": 5.193, "c": 5.762, "alpha": 86.44, "beta": 69.09, "gamma": 60.68}, "sites": [["Au", "1a", 0, 0, 0], ["Zr", "1g", 0, 0.5, 0.5], ["F", "2i", 0.1185, 0.1524, 0.2634], ["F", "2i", 0.2139, 0.2046, 0.7209], ["F", "2i", 0.4286, 0.4757, 0.2849]], "relaxed_in": "r²SCAN+rVV10", "starting_structure": "a calculated one from the Alexandria database"}, "ground_state": {"method": "r²SCAN+rVV10", "program": "dft", "energy_above_hull_meV_per_atom": 143}, "notes_on_the_results": {"notes": ["By their coarse meshes of k-points, the list's energies can be several meV off.", "Learned potentials relaxed some other structures of this formula and put them higher, and DFT didn't calculate them, so one may still be lower.", "Spins are opposed in all of the Au–Au pairs at 4.90 Å and in none at 5.11 Å. The spins form alternating (110) layers, 4.2 Å apart.", "This is the lowest state found from 13 collinear starts. The list's distances and energies, per Au, are from rougher runs with fewer k-points, on the structure relaxed from parallel spins. With the two compared states relaxed and with the full k-points, this state lies 5.4 meV per Au below parallel spins. The list leaves out further states, from −0.6 up."]}}